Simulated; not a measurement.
{"formula": "Rb4Pu3ZrSe8", "space_group": "R-3m", "property": "band gap", "method": {"name": "HSE06, without phonons or spin–orbit coupling", "program": "dft", "known_error": "We have no test on such magnets, and in our tests on four magnetic dioxides of actinides HSE06 missed the measured gap by 0.3 eV on average."}, "notes": ["Whether the gap is direct is left open, since the calculated cell is nearly 4 copies of a smaller one, whose bands it folds together.", "HSE06 with spin–orbit coupling isn't set up here for magnets.", "Spin–orbit coupling, which is left out, splits a partly filled f shell, and may change this gap markedly.", "The remaining notes are on the crystal's structure and ground state.", "A partly filled 5f shell has several states in r²SCAN, and a calculation can end in one that is up to 0.1 eV per atom above the lowest, with another gap and another ranking of the magnetic orders. In our tests, r²SCAN's volumes for metals with moments on plutonium ran from 6% too small to 10% too large.", "The ground state's moments on plutonium are the spins alone, without the orbital moments that spin–orbit coupling brings. The real moments on plutonium, and their order, may be quite different, and in many such metals they vanish.", "DFT can miss strong correlation in the 5f bands of plutonium, so the real states at the Fermi level may be quite different.", "r²SCAN+rVV10 can give a metal moments that are too large, or that the real one lacks, and can choose the wrong order."], "caution": "The crystal's structure or ground state is in some doubt; see the notes after the results.", "values": {"band_gap_eV": 0.06, "gap_type": null, "least_direct_gap_eV": null, "band_gap_with_spin_orbit_eV": null}, "structure": {"cell": {"a": 8.48, "c": 23.595}, "sites": [["Rb", "3a", 0, 0, 0], ["Rb", "9e", 0.5, 0, 0], ["Pu", "9d", 0.5, 0, 0.5], ["Zr", "3b", 0, 0, 0.5], ["Se", "6c", 0, 0, 0.235], ["Se", "18h", 0.1562, 0.8438, 0.565]], "relaxed_in": "r²SCAN+rVV10", "starting_structure": "a calculated one from the Alexandria database"}, "ground_state": {"method": "r²SCAN+rVV10", "program": "dft", "energy_above_hull_meV_per_atom": 12, "band_gap_eV": 0.0, "band_gap_with_spin_orbit_eV": 0.0, "magnetic_order": "ferromagnetic", "kind_of_order_is_decided_in_this_method": false}, "notes_on_the_results": {"notes": ["The remaining notes are on the crystal's structure and ground state.", "The magnetic order is undecided, since the lowest states are too close to rank with confidence.", "Spin–orbit coupling takes the ground state's density of states at the Fermi level from 0.56 to 0.86 per eV per atom. So large a change may come from a sharp peak, and is then unreliable."]}, "run_times": {"this_property": ["HSE06 single point with band energies, 6 runs (16 atoms, 50 k-points, spin-polarised): from 25 min (bands at 9 k-points) to 59 min (bands at 19 k-points) on 32 vCPUs (Intel Xeon), summing to 3.8 h.", "PBEsol+U single point, 2 runs (16 atoms, 9 k-points, spin-polarised): 22 to 54 s each on 4 vCPUs (Intel Xeon).", "PBEsol+U search for the lowest filling of the orbitals (16 atoms, 9 k-points, spin-polarised, light settings): 6.7 min on 4 vCPUs (Intel Xeon).", "Together these used 122 vCPU-hours."]}}